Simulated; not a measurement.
{"formula": "LiLaIn2Cl6", "space_group": "C2/m", "property": "spin–orbit splittings at the band edges", "method": {"name": "r²SCAN with spin–orbit coupling", "program": "dft", "known_error": "In our tests on 11 semiconductors with no atom heavier than tellurium, r²SCAN's split-off energies were typically 5% under the measured ones (in Carrier and Wei, arXiv:cond-mat/0403409), while its gaps are usually too narrow, and its spin splittings have had only one test against measurement (Sakano et al., arXiv:1205.3005)."}, "notes": ["The bands, and so the gap, were made self-consistent with spin–orbit coupling, with no atom moved.", "The crystal has an inversion, which with time reversal keeps every level twofold, so no band's spins are split.", "Coordinates of k are in the reciprocal axes of the conventional cell.", "The remaining notes are on the crystal's structure and ground state.", "The gap of a halide in r²SCAN+rVV10 is typically 25 to 35% too narrow, by our tests."], "values": {"r²SCAN_gap_without_the_coupling_eV": 3.25, "r²SCAN_gap_with_the_coupling_eV": 3.23, "valence_top_at": "near k = (0.51, 0.49, −0.51)", "conduction_bottom_at": "zone-boundary point k = (1, 0, 0)", "valence_spin_splitting_meV": 0, "valence_spin_splitting_coefficient_α_eV_Å": 0, "conduction_spin_splitting_meV": 0, "conduction_spin_splitting_coefficient_α_eV_Å": 0}, "structure": {"cell": {"a": 12.44, "b": 7.218, "c": 7.567, "beta": 125.14}, "sites": [["Li", "2a", 0, 0, 0], ["La", "2d", 0, 0.5, 0.5], ["In", "4i", 0.2644, 0, 0.7894], ["Cl", "4i", 0.2359, 0, 0.3267], ["Cl", "8j", 0.0555, 0.244, 0.8178]], "relaxed_in": "r²SCAN+rVV10", "starting_structure": "a calculated one from the Alexandria database"}, "ground_state": {"method": "r²SCAN+rVV10", "program": "dft", "energy_above_hull_meV_per_atom": 77, "magnetic_order": "none"}, "notes_on_the_results": {"notes": ["Without the coupling, neither edge is a threefold level that lies clear of the other bands, so no split-off energy is given."]}, "run_times": {"this_property": ["r²SCAN single point, 2 runs (10 atoms): 7 s (36 k-points) and 12 s (144 k-points) on 4 vCPUs (Intel Xeon).", "r²SCAN single point with band energies (10 atoms, 36 k-points, bands at 78 k-points): 9 s on 16 vCPUs (Intel Xeon).", "r²SCAN single point with band energies (10 atoms, 36 k-points, bands at 12 k-points): 10 s on 4 vCPUs (Intel Xeon).", "r²SCAN+SOC single point with band energies (10 atoms, 36 k-points, with a search for the band edges over many further k-points): 19 s on 16 vCPUs (Intel Xeon).", "Together these used 9.4 vCPU-minutes."]}}